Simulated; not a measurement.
{"material": "amorphous La₃₀Zr₂₉Al₂₄Hf₁₇ oxide", "nominal_atomic_percent": {"Al": 8.79, "Hf": 6.23, "La": 10.99, "O": 63.37, "Zr": 10.62}, "how_its_cells_were_made": "The learned potential PET-MAD-S 1.6 cooled 6 melts of about 101 atoms (starting temperature 3800 to 4500 K) at 84 to 98 K/ps, with its pressure corrected to DFT's, to 45% of their starting temperature, and then to 300 K in a few ps. VASP, in r²SCAN+rVV10 without spin, then relaxed each glass's atoms and volume at 0 K. Springs kept the hot anions from pairing. So fast a quench leaves more disorder than a real glass has, and the composition may really crystallise or unmix.", "cell": "Number 3 of 6. One cell's values scatter about the glass's.", "atoms_in_the_cell": {"Al": 9, "Hf": 6, "La": 11, "O": 64, "Zr": 11}, "structure": {"method": "A learned potential's quench, last relaxed in r²SCAN+rVV10 by our DFT code.", "cubic_cell_side_angstrom": 11.073, "positions_angstrom": {"Al": [[3.8, 3.08, 5.56], [6.78, 8.61, 4.74], [3.49, 4.43, 2.78], [9.72, 7.33, 4.71], [1.7, 7.91, 6.01], [6.23, 3.0, 3.69], [7.91, 5.01, 5.51], [8.82, 5.18, 8.49], [3.75, 0.77, 4.18]], "Hf": [[0.78, 2.85, 1.35], [9.67, 9.11, 1.92], [6.75, 0.7, 5.51], [1.12, 1.19, 6.77], [4.61, 8.89, 10.54], [1.04, 9.82, 3.94]], "La": [[9.62, 9.71, 6.85], [3.2, 1.28, 9.48], [8.14, 7.78, 10.31], [6.5, 10.75, 1.8], [7.46, 6.02, 2.36], [0.78, 6.53, 1.59], [3.87, 7.78, 3.61], [5.92, 3.73, 7.93], [10.34, 0.13, 10.27], [3.76, 5.57, 10.76], [0.42, 4.22, 4.82]], "O": [[7.1, 10.23, 6.92], [2.47, 11.02, 7.6], [8.86, 0.76, 5.67], [10.15, 2.33, 0.37], [7.45, 4.29, 4.0], [3.25, 6.01, 2.09], [10.92, 1.99, 3.13], [3.68, 3.68, 7.17], [2.95, 3.23, 1.6], [3.09, 4.17, 4.43], [4.23, 0.75, 0.64], [6.2, 10.06, 10.53], [10.33, 8.16, 0.21], [4.94, 1.57, 3.11], [0.44, 10.88, 5.58], [6.97, 10.22, 4.09], [2.69, 1.72, 5.32], [1.05, 4.79, 7.02], [1.39, 2.39, 8.54], [7.13, 1.72, 7.32], [5.52, 7.13, 10.86], [0.72, 4.5, 2.6], [8.3, 1.4, 9.53], [10.74, 2.56, 6.18], [1.0, 4.32, 11.02], [8.38, 4.16, 6.98], [9.74, 7.31, 2.94], [10.02, 9.92, 3.8], [10.36, 6.1, 9.03], [0.02, 8.07, 5.56], [2.63, 9.27, 5.4], [7.47, 1.66, 3.7], [4.6, 3.28, 10.21], [9.76, 3.57, 8.96], [6.37, 5.62, 6.16], [7.82, 8.59, 1.39], [7.48, 4.47, 9.51], [6.9, 2.27, 0.88], [5.36, 8.37, 5.84], [7.86, 6.77, 8.18], [8.52, 9.77, 9.17], [0.61, 9.99, 1.77], [2.06, 7.68, 7.7], [4.22, 9.27, 1.49], [5.29, 4.11, 2.51], [8.67, 4.97, 0.79], [8.29, 8.06, 5.42], [2.67, 6.57, 5.45], [0.01, 9.23, 8.78], [1.51, 1.13, 0.34], [2.89, 10.01, 10.28], [10.48, 0.69, 7.98], [9.51, 5.64, 5.07], [2.15, 5.59, 9.13], [4.98, 0.35, 8.25], [2.65, 10.9, 3.22], [4.72, 5.92, 8.26], [8.93, 11.06, 1.72], [1.53, 8.01, 3.27], [4.9, 8.69, 8.44], [6.19, 7.56, 3.46], [4.76, 11.07, 5.41], [5.53, 2.69, 5.36], [2.17, 7.47, 10.9]], "Zr": [[6.04, 7.17, 7.39], [6.95, 11.05, 8.8], [9.15, 2.17, 7.43], [4.88, 2.54, 1.03], [2.5, 10.54, 1.11], [0.82, 7.59, 9.36], [4.08, 9.96, 7.0], [0.63, 4.19, 9.02], [2.88, 5.61, 7.23], [8.41, 3.22, 10.91], [9.4, 0.85, 3.6]]}}, "density": {"method": "The volume that VASP's r²SCAN+rVV10 gave after the learned potential's quench.", "known_error": "It was 4% from the measured density (root mean square) in 45 oxide glasses and dense films.", "g_per_cm3": 5.96}, "thermal_conductivity": {"method": "Calculated by the harmonic theory of Allen and Feldman, in r²SCAN+rVV10 without spin, by our plane-wave PAW DFT code. That relaxed the cell's atoms again at its volume, to 0.003 eV/Å, and found its force constants by perturbation theory, at 500 eV and Γ. They were interpolated to 4×4×4 wavevectors, with the long-ranged forces of the Born charges. A mode's diffusivity sums its couplings to the others by the heat flux, and we gave that sum's delta function a Gaussian's standard deviation of 1.1 meV, which is four spacings of the lower half of the modes. The modes have Bose–Einstein statistics, and the structure is frozen at every temperature. Anharmonicity, the long free paths of sound waves, any electrons' heat and a film's interfaces are left out.", "known_error": "It usually reads low, and it failed its check on films. For about 55 bulk oxide glasses at room temperature, it gave a median 0.8 of the measured value, and 0.65 to 1.1 for eight in ten. About a quarter of those were measured as diffusivities, which we multiplied by our own heat capacities. For 19 oxide and nitride films the median was 0.8 too, but that range was 0.5 to 1.6, and it predicted the changes between one laboratory's films no better than assuming none. In–Zn and In–Ga–Zn oxides read 0.45 to 0.75, and no oxide of Hf or Zr could be checked. Other temperatures are nearly unchecked, and the cold values can be much lower still, as Si₃N₄'s was at 100 K.", "cautions": ["Some of these results are doubtful; see the notes after them."], "at_300_k_w_per_m_k": 0.857, "along_x_y_and_z_at_300_k_w_per_m_k": [0.873, 0.84, 0.858], "by_temperature_w_per_m_k": {"100 K": 0.43, "150 K": 0.594, "200 K": 0.713, "250 K": 0.797, "300 K": 0.857, "400 K": 0.931, "500 K": 0.971, "600 K": 0.996}, "notes_on_the_results": {"cautions": ["In this cell, some interpolated modes away from Γ are imaginary, and are left out."]}}, "dielectric_response": {"method": "Perturbation theory in r²SCAN+rVV10 by our DFT code, on a shifted 2×2×2 mesh, with the ions' part from the harmonic modes at Γ. One soft mode can dominate that part in a cell.", "known_error": "These weren't themselves checked against measurements. In 356 oxide cells both constants were a median 2% above those of a method in VASP, whose static constant erred by about 25% against measured oxides. That one was 1.6 to 1.8 times too high for five of nine films with much La or Zr, and only 0.4 to 0.6 of the four highest measured constants, those of Nb₂O₅, SrTa₂O₆, LaLuO₃ and a bismuth borate.", "electronic_dielectric_constant": 4.08, "static_dielectric_constant": 24.0, "mean_born_charges_e": {"Al": 2.83, "Hf": 4.93, "La": 4.21, "O": -2.42, "Zr": 4.89}}, "run_times": ["r²SCAN+rVV10 relaxation, perturbation theory with a field and Allen–Feldman sums in our DFT code (101 atoms): 670 s on 16 vCPUs (AMD EPYC)."]}